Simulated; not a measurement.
{"property": "core-level binding energies and their shifts (XPS)", "surface": "hydroxylated monoclinic HfO₂(-111), with 2.3 terminal OH and 2.3 bridging OH per nm²", "species": "What this step leaves on the surface.", "step": "Neutral ligand's displacement, on hydroxylated monoclinic HfO₂(-111), with 2.3 terminal OH and 2.3 bridging OH per nm²: a surface O displaces CO from W(CO)₆", "equation": "W(CO)₆ → W(CO)₅* + CO", "notation": "A star marks what is bound to the surface. CO is carbonyl.", "molecules": ["W(CO)₆, hexacarbonyltungsten", "CO, carbon monoxide"], "structure_from": "r²SCAN+rVV10 in our DFT code relaxed it, after a search with a learned potential. In that functional the step's energy is -0.04 eV, where a negative one is downhill. That doesn't show that the step occurs, and the product may have lower forms.", "series": ["Core levels after a step on several surfaces: a surface X displaces CO from W(CO)₆, changing the surface", "Core levels after a step on hydroxylated monoclinic HfO₂(-111), with 2.3 terminal OH and 2.3 bridging OH per nm²: a surface O displaces CO from M(CO)₆, changing the central atom M"], "slab": "The slab was cut from the bulk crystal, with 3 trilayers, of which the lowest is held. Water was split on it, at places that were sought with the learned potential PET-MAD and ranked in r²SCAN+rVV10. Its back has the same ending, which is held too. Here its cell has 83 O, 36 Hf, 12 H, W and 5 C in all, on 1.31 nm², which makes 0.76 of the added species per nm². A terminal OH can lean over to bridge two Hf at almost no change of energy, so an adsorbate can move it. On the like face of ZrO₂ every OH is bridging.", "definition": "A binding energy is the energy that takes one electron out of that atom's core shell, with the other electrons relaxed and the nuclei held, as in the main line of an X-ray photoelectron spectrum (XPS). It counts from the clean face's vacuum level, with the substrate's own lines held where they are on the clean face, as spectra are aligned in practice. A measured spectrum counts from the sample's Fermi level, and so lies several eV lower, so it's the distances between the lines here, the substrate's included, that compare with one. A shift is this line less the other, so that a positive one is a higher binding energy. Its initial-state part is the change in the depth of the shell's Kohn–Sham level without a hole, and its final-state part is the rest, which is negative where the hole is better screened. Satellites, multiplets and vibrations are left out.", "method": "Plane-wave PAW DFT in VASP 6.6.1, in r²SCAN, HSE06 and PBEsol, all on that one structure, with a cutoff of 450 eV, real-space projectors, Gaussian smearing of 0.05 eV, the Γ point, and the Coulomb kernel cut off across the vacuum. The PAW files are O, Hf_sv_GW, H, W_sv_GW and C. Each energy is the difference of two self-consistent total energies, with and without the hole (ΔSCF). The hole is spherical and has no spin, and the rest of the core is frozen. The runs have no spin. The electron leaves the slab. Our own classical correction turns the thin slab, with a hole in every cell, into a thick solid with one hole. It treats the hole as a charge in a layered dielectric (after Komsa and Pasquarello, Phys. Rev. Lett. 110, 095505, 2013), whose permittivity is the slab's own answer to a field in r²SCAN. With a hole the bands' fillings are held, with few or no empty bands, so VASP's warnings of too few bands and of their order are expected. The energy is minimised until a step gains under 3 meV, or for at most 16 steps (twice, if those still gain over 30), in PBEsol from the ground state's orbitals, and then in each other functional from the last one's. That aims at the state which grows out of the ground state, though where the hole pulls an empty level down, electrons can drift into it. Charges are Bader's, from critic2, and count the hole's own. They're only a rough guide to a shift, since a hole makes its atom's basin swell, and the border between two atoms of one element moves easily. So a species' gain of Bader electrons overstates what the hole draws from the slab, most of all where its atom is bonded to the surface. A bond here is a distance within about 0.4 Å of the sum of two covalent radii.", "scale": "The calculation gives only differences, so each functional is made to match one measured line of each element, which no shift depends on: W 4f7/2 at 31.4 eV from the Fermi level in tungsten (as given by the X-Ray Data Booklet), with HSE06 made to match r²SCAN on a smaller cell of it; O 1s at 539.9 eV in H2O gas (as given by Ozaki et al., 2016); C 1s at 290.84 eV in CH4 gas (as given by Wang and Chong, 2025); Hf 4f7/2 at 14.2 eV from the Fermi level in hafnium (as given by the X-Ray Data Booklet), with HSE06 made to match r²SCAN on HfCl4 gas instead. ", "known_errors": "Our lab check was on OH, water and small molecules on oxides, half of them on TiO₂. r²SCAN missed 14 measured shifts between two lines of one element in one sample by 0.30 eV on average, or 11% of their mean size (HSE06 by 0.31 eV and PBEsol by 0.29 eV), and by 1.1 at most, and had the right sign in 14 of the 14 of 0.2 eV or more. It missed 4 distances between lines of unlike elements by 0.34 eV on average, or 0.16% (HSE06 by 0.26 eV and PBEsol by 0.53 eV), and by 0.5 at most. That met our own marks. It had no case like this one, with such a species on this sort of substrate, so these values' errors may be larger. A transition metal's own line in a compound is less sure: r²SCAN missed 6 measured shifts of Ti, Cr, Fe and Co between gases by 0.45 eV on average, or 18% (HSE06 by 0.30 eV). The scale of W and Hf is set in a metallic crystal, and carries over to other materials less well. On such scales r²SCAN's binding energies of gases were off from measurements by -0.1 to +0.1 eV for Sn, -1.2 to -0.3 eV for Ti, -1.1 to -0.3 eV for Cr, +0.3 to +0.4 eV for Fe and +0.2 to +0.9 eV for Co (at most 0.3%), and no other element was tested. A distance between such a line and another element's has that error too, and shifts between like compounds should be surer. On the molecules by which we chose the PAW files, r²SCAN's shifts differed on average from those of all-electron PySCF, whose whole core relaxes, by 0.07 eV for W (1%; 4 molecules; 0.03 eV in the final-state part alone), 0.03 eV for O (2%; 8 molecules; 0.05 eV in the final-state part alone), 0.05 eV for C (1%; 10 molecules; 0.03 eV in the final-state part alone) and 0.04 eV for Hf (2%; 3 molecules; 0.25 eV in the final-state part alone). In tests on a few insulators and semiconductors, a line moved by 0.03 eV on average and 0.16 at most with the holes twice as far apart, at the same coverage (21 holes, in PBEsol); by 0.03 eV on average and 0.10 at most with a thicker slab (9 holes, in PBEsol); by 0.01 eV on average and 0.08 at most with a finer k-mesh (15 holes, in PBEsol); by 0.03 eV on average and 0.13 at most with a cutoff of 600 eV and exact projectors (9 holes, in r²SCAN). Between our thin slabs of one compound, the distance of the substrate's own lines from each other varies by up to about 0.4 eV (0.7 in SrTiO₃). No shift of a surface species from a free molecule was checked against measurements, and such a one also has the error of the face's vacuum level. The lines are for this coverage, and include the field of the species in the other cells. In three PBEsol tests outside metals, a quarter of the coverage moved a line by 0.14 to 0.37 eV, or 14 to 27% of the species' change to the vacuum level. A line also depends on its structure: bonds 0.02 Å shorter moved one molecule's Hf 4f by 0.22 eV.", "substrate": {"about": "Its own lines are of a hole on one atom near the clean slab's middle, which is only 5 Å under its outermost atoms, moved by their initial-state shifts to the mean of that element's atoms there.", "binding_energy_eV": {"Hf 4f7/2": {"r²SCAN": 21.33, "HSE06": 21.31, "PBEsol": 20.97}, "O 1s": {"r²SCAN": 535.2, "HSE06": 535.2, "PBEsol": 535.35}}, "standard_deviation_of_those_atoms'_levels_in_r²SCAN_eV": {"Hf": 0.05, "O": 0.21}, "electronic_permittivity_in_the_slab's_middle_in_r²SCAN": 4.5, "change_of_the_vacuum_level_from_the_clean_face's_in_r²SCAN_eV": 0.45}, "lines": [{"line": "W 4f7/2", "atom": "W1", "which_is": "W in C5O5W, bonded to 5 C, and to O of the surface", "atoms_like_it_with_itself": 1, "bond_lengths_ang": {"C": [1.97, 1.99, 2.0, 2.06, 2.07], "surface O": [2.32]}, "height_over_the_clean_face's_outermost_heavy_atom_ang": 1.5, "binding_energy_eV": {"r²SCAN": 36.79, "HSE06": 36.56, "PBEsol": 36.71}, "in_r²SCAN": {"bader_charge_without_and_with_the_hole_e": [1.63, 1.38], "species'_gain_of_bader_electrons_with_the_hole": 0.18, "correction_for_the_hole's_images_already_included_eV": 2.82}}, {"line": "O 1s", "atom": "O2", "which_is": "O in C5O5W, bonded to C, and to Hf of the surface", "atoms_like_it_with_itself": 2, "bond_lengths_ang": {"C": [1.17], "surface Hf": [2.57]}, "height_over_the_clean_face's_outermost_heavy_atom_ang": 0.7, "binding_energy_eV": {"r²SCAN": 538.31, "HSE06": 538.29, "PBEsol": 538.28}, "shifts": [{"from": "the substrate's own line", "eV": {"r²SCAN": 3.11, "HSE06": 3.09, "PBEsol": 2.93}, "initial-state_part_in_r²SCAN_eV": 2.69, "final-state_part_in_r²SCAN_eV": 0.42}], "in_r²SCAN": {"bader_charge_without_and_with_the_hole_e": [-1.22, -0.75], "species'_gain_of_bader_electrons_with_the_hole": 0.15, "correction_for_the_hole's_images_already_included_eV": 2.77}}, {"line": "C 1s", "atom": "C3", "which_is": "C in C5O5W, bonded to O and W", "atoms_like_it_with_itself": 1, "bond_lengths_ang": {"O": [1.15], "W": [1.97]}, "height_over_the_clean_face's_outermost_heavy_atom_ang": 3.3, "binding_energy_eV": {"r²SCAN": 291.44, "HSE06": 291.78, "PBEsol": 291.42}, "in_r²SCAN": {"bader_charge_without_and_with_the_hole_e": [0.81, 0.23], "species'_gain_of_bader_electrons_with_the_hole": 0.16, "correction_for_the_hole's_images_already_included_eV": 2.85}}, {"line": "C 1s", "atom": "C4", "which_is": "C in C5O5W, bonded to O and W", "atoms_like_it_with_itself": 4, "bond_lengths_ang": {"O": [1.14], "W": [2.07]}, "height_over_the_clean_face's_outermost_heavy_atom_ang": 2.2, "binding_energy_eV": {"r²SCAN": 292.11, "HSE06": 292.53, "PBEsol": 292.04}, "in_r²SCAN": {"bader_charge_without_and_with_the_hole_e": [0.87, 0.35], "species'_gain_of_bader_electrons_with_the_hole": 0.16, "range_of_the_like_atoms'_initial-state_shifts_from_this_one_eV": [-0.06, 0.01], "correction_for_the_hole's_images_already_included_eV": 2.81}}, {"line": "O 1s", "atom": "O5", "which_is": "O in C5O5W, bonded to C", "atoms_like_it_with_itself": 1, "bond_lengths_ang": {"C": [1.15]}, "height_over_the_clean_face's_outermost_heavy_atom_ang": 4.3, "binding_energy_eV": {"r²SCAN": 537.63, "HSE06": 537.61, "PBEsol": 537.64}, "shifts": [{"from": "the substrate's own line", "eV": {"r²SCAN": 2.43, "HSE06": 2.41, "PBEsol": 2.29}, "initial-state_part_in_r²SCAN_eV": 1.81, "final-state_part_in_r²SCAN_eV": 0.62}], "in_r²SCAN": {"bader_charge_without_and_with_the_hole_e": [-1.15, -0.68], "species'_gain_of_bader_electrons_with_the_hole": 0.15, "correction_for_the_hole's_images_already_included_eV": 2.93}}, {"line": "O 1s", "atom": "O6", "which_is": "O in C5O5W, bonded to C", "atoms_like_it_with_itself": 2, "bond_lengths_ang": {"C": [1.14]}, "height_over_the_clean_face's_outermost_heavy_atom_ang": 2.4, "binding_energy_eV": {"r²SCAN": 538.53, "HSE06": 538.58, "PBEsol": 538.48}, "shifts": [{"from": "the substrate's own line", "eV": {"r²SCAN": 3.33, "HSE06": 3.39, "PBEsol": 3.13}, "initial-state_part_in_r²SCAN_eV": 2.73, "final-state_part_in_r²SCAN_eV": 0.6}], "in_r²SCAN": {"bader_charge_without_and_with_the_hole_e": [-1.14, -0.69], "species'_gain_of_bader_electrons_with_the_hole": 0.15, "range_of_the_like_atoms'_initial-state_shifts_from_this_one_eV": [0.0, 0.15], "correction_for_the_hole's_images_already_included_eV": 2.84}}, {"line": "O 1s", "atom": "O7", "which_is": "surface O bonded to H and 2 Hf, and to W of the species", "atoms_like_it_with_itself": 1, "bond_lengths_ang": {"H": [1.02], "Hf": [2.25, 2.27], "species W": [2.32]}, "hydrogen_bonds": ["donated to O, 1.58 Å from the H"], "height_over_the_clean_face's_outermost_heavy_atom_ang": -0.5, "binding_energy_eV": {"r²SCAN": 536.62, "HSE06": 536.61, "PBEsol": 536.65}, "shifts": [{"from": "the substrate's own line", "eV": {"r²SCAN": 1.42, "HSE06": 1.41, "PBEsol": 1.31}, "initial-state_part_in_r²SCAN_eV": 0.96, "final-state_part_in_r²SCAN_eV": 0.46}], "in_r²SCAN": {"bader_charge_without_and_with_the_hole_e": [-1.38, -0.86], "correction_for_the_hole's_images_already_included_eV": 2.55}}, {"line": "Hf 4f7/2", "atom": "Hf8", "which_is": "surface Hf bonded to 6 O, and to O of the species", "atoms_like_it_with_itself": 2, "bond_lengths_ang": {"O": [2.01, 2.12, 2.12, 2.12, 2.19, 2.23], "species O": [2.47]}, "height_over_the_clean_face's_outermost_heavy_atom_ang": -1.9, "binding_energy_eV": {"r²SCAN": 21.5, "HSE06": 21.5, "PBEsol": 21.13}, "shifts": [{"from": "the substrate's own line", "eV": {"r²SCAN": 0.17, "HSE06": 0.19, "PBEsol": 0.16}, "initial-state_part_in_r²SCAN_eV": 0.16, "final-state_part_in_r²SCAN_eV": 0.01}], "in_r²SCAN": {"bader_charge_without_and_with_the_hole_e": [2.65, 2.78], "range_of_the_like_atoms'_initial-state_shifts_from_this_one_eV": [0.0, 0.09], "correction_for_the_hole's_images_already_included_eV": 2.41}}], "agreement_of_the_functionals": {"shifts_whose_sign_they_agree_on": 5, "shifts_whose_sign_they_disagree_on": 0, "their_mean_span": "0.14 eV, or 7% of the shifts' mean size"}, "clean_face's_top_atoms'_binding_energies_in_r²SCAN_eV": ["O bonded to H and Hf, 0.0 Å deep: 535.96", "Hf bonded to 7 O, 1.9 Å deep: 21.28", "Hf bonded to 7 O, 2.2 Å deep: 21.59", "O bonded to H and 2 Hf, 0.6 Å deep: 536.22", "O bonded to 3 Hf, 1.3 Å deep: 534.75", "O bonded to 3 Hf, 1.2 Å deep: 535.15", "Hf bonded to 6 O, 1.9 Å deep: 21.52", "O bonded to 4 Hf, 2.8 Å deep: 535.51", "O bonded to 3 Hf, 2.0 Å deep: 534.75", "O bonded to 3 Hf, 1.7 Å deep: 535.11", "O bonded to 3 Hf, 3.2 Å deep: 535.19"], "structure": {"about": "In Å, with z along the outward normal. The atoms with lines are numbered, and the rest of the species and the slab's nearest atoms follow.", "cell_ang": [[11.87, 0.0, 0.0], [-4.945, 11.033, 0.0], [0.0, 0.0, 26.0]], "atoms": ["W1 0.00 0.00 0.00", "O2 2.45 -1.83 -0.80", "C3 0.10 -0.84 1.78", "C4 -1.49 1.26 0.69", "O5 0.14 -1.33 2.82", "O6 2.31 2.01 0.94", "O7 -0.25 1.11 -2.03", "Hf8 -2.52 -2.11 -3.36", "O -2.30 1.94 1.12", "C 1.45 1.34 0.58", "C -1.34 -1.36 -0.56", "O -2.12 -2.15 -0.91", "C 1.52 -1.17 -0.55", "H 0.25 1.96 -1.80", "O -2.46 -2.31 -5.35", "O -1.41 -3.91 -3.47", "O -0.48 -1.52 -3.27", "O -3.76 -3.69 -2.68", "O -2.92 -0.02 -2.80", "O -4.57 -1.64 -4.11", "Hf -2.03 1.84 -3.20", "Hf 0.76 0.05 -3.76", "H 1.75 3.33 -1.00", "Hf 3.60 -1.83 -3.10", "H 1.13 -4.03 -0.98", "O 0.95 3.35 -1.53", "O 2.53 0.11 -2.70", "O -1.00 0.93 -4.63", "O -0.74 3.42 -3.47", "O 2.67 -3.78 -2.89", "H -4.49 -0.35 -0.91", "O 1.68 2.05 -4.17", "O 0.33 -3.97 -1.51", "O 5.30 -2.61 -2.11", "Hf 0.59 -3.38 -3.44", "Hf -4.24 -1.51 -6.21", "Hf -5.55 -3.63 -3.71"]}, "run_times": ["the ground state of a slab in VASP, in PBEsol and then r²SCAN and then HSE06, with its answer to a field (137 atoms): 5,667 s on 16 vCPUs (Intel Xeon).", "a core hole of a slab in VASP, in PBEsol and then r²SCAN and then HSE06, 8 runs (137 atoms): 2,949 to 4,309 s each on 16 vCPUs (AMD EPYC, Intel Xeon)."]}